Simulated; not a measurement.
{"material": "amorphous Ge₄₀S₂₁Te₂₁Se₁₈", "nominal_atomic_percent": {"Ge": 40.0, "S": 21.0, "Se": 18.0, "Te": 21.0}, "how_its_cells_were_made": "A learned potential (a NEP) cooled 6 melts of about 100 atoms (starting temperature 1200 K) at 0.7 K/ps, under 0.3 GPa, and another, PET-MAD, annealed them. VASP, in r²SCAN+rVV10 without spin, then relaxed each glass's atoms and volume at 0 K. The melts were cooled under a load, which was chosen to bring six trial glasses near their measured densities. So fast a quench leaves more disorder than a real glass has, and the composition may really crystallise or unmix.", "cell": "Number 6 of 6. One cell's values scatter about the glass's.", "atoms_in_the_cell": {"Ge": 40, "S": 21, "Se": 18, "Te": 21}, "structure": {"method": "A learned potential's quench, last relaxed in r²SCAN+rVV10 by our DFT code.", "cubic_cell_side_angstrom": 14.142, "positions_angstrom": {"Ge": [[13.62, 4.12, 12.04], [2.21, 13.43, 3.02], [8.53, 10.74, 4.93], [7.84, 2.01, 7.52], [13.05, 1.27, 13.68], [3.99, 7.04, 9.76], [10.95, 1.06, 2.41], [2.5, 5.33, 1.08], [10.89, 12.76, 8.77], [8.31, 0.69, 1.52], [4.26, 2.27, 2.03], [9.65, 6.42, 3.32], [0.76, 8.99, 7.3], [6.68, 8.14, 12.0], [7.65, 8.91, 0.87], [10.84, 11.75, 0.31], [10.12, 3.47, 5.16], [1.18, 3.39, 3.82], [11.15, 8.11, 2.26], [10.87, 7.52, 12.67], [5.97, 13.32, 3.65], [12.8, 11.81, 3.04], [6.97, 7.58, 4.57], [8.98, 5.56, 7.43], [2.08, 2.82, 9.94], [5.25, 9.7, 6.31], [2.71, 10.82, 11.95], [5.69, 3.59, 10.07], [4.12, 6.1, 12.05], [5.26, 12.97, 13.32], [1.28, 6.92, 4.37], [7.55, 12.71, 7.75], [12.61, 10.25, 7.25], [3.94, 9.41, 8.72], [4.48, 0.67, 8.25], [12.5, 7.68, 9.53], [13.68, 4.57, 6.26], [13.06, 9.55, 11.0], [1.63, 13.24, 0.21], [10.64, 0.86, 11.45]], "S": [[7.68, 13.0, 5.01], [0.63, 2.08, 12.57], [10.64, 4.43, 3.21], [7.8, 3.55, 9.4], [5.55, 7.28, 6.19], [1.93, 10.46, 8.5], [13.39, 0.88, 1.65], [11.14, 4.46, 6.89], [5.61, 4.43, 12.14], [2.03, 8.74, 5.48], [11.09, 9.69, 12.12], [13.53, 2.66, 4.77], [5.59, 1.96, 6.83], [4.47, 4.5, 1.79], [9.78, 9.71, 1.55], [4.52, 10.2, 10.8], [4.99, 7.63, 13.43], [13.31, 6.35, 4.61], [8.02, 3.98, 5.87], [2.19, 5.42, 13.0], [10.76, 12.81, 2.67]], "Se": [[9.15, 11.87, 10.01], [11.14, 12.06, 6.49], [7.35, 6.1, 2.73], [9.25, 7.46, 5.46], [5.15, 12.56, 8.29], [12.21, 13.48, 12.5], [7.57, 10.2, 7.28], [2.43, 4.98, 5.13], [0.71, 3.91, 1.57], [6.46, 7.34, 9.81], [11.26, 6.11, 10.77], [6.48, 9.7, 3.69], [10.45, 1.19, 4.93], [11.0, 8.66, 8.02], [13.9, 3.85, 9.59], [2.86, 1.66, 3.96], [3.96, 12.54, 4.55], [4.95, 1.39, 10.49]], "Te": [[3.54, 11.14, 0.31], [1.96, 1.13, 7.84], [6.51, 1.79, 3.32], [6.87, 12.43, 1.33], [11.11, 2.98, 12.95], [8.51, 6.67, 13.37], [13.49, 11.06, 0.68], [7.53, 10.46, 12.66], [3.67, 1.07, 13.98], [8.2, 14.12, 11.81], [0.27, 12.88, 4.77], [7.51, 2.05, 13.57], [12.54, 9.42, 4.1], [11.38, 1.17, 8.95], [12.49, 6.79, 0.42], [3.91, 4.71, 8.48], [0.49, 6.63, 8.53], [2.24, 7.7, 2.08], [1.92, 13.19, 11.49], [1.03, 8.83, 12.28], [13.26, 11.73, 9.51]]}}, "density": {"method": "The volume that VASP's r²SCAN+rVV10 gave after the learned potential's quench.", "known_error": "It was about 4% under the measured density in 32 chalcogenide glasses and films.", "g_per_cm3": 4.51}, "thermal_conductivity": {"method": "Calculated by the harmonic theory of Allen and Feldman, in r²SCAN+rVV10 without spin, by our plane-wave PAW DFT code. That relaxed the cell's atoms again at its volume, to 0.003 eV/Å, and found its force constants by perturbation theory, at 300 eV and Γ. They were interpolated to 4×4×4 wavevectors, with the long-ranged forces of the Born charges. A mode's diffusivity sums its couplings to the others by the heat flux, and we gave that sum's delta function a Gaussian's standard deviation of 0.43 meV, which is four spacings of the lower half of the modes. The modes have Bose–Einstein statistics, and the structure is frozen at every temperature. Anharmonicity, the long free paths of sound waves, any electrons' heat and a film's interfaces are left out.", "known_error": "It usually reads low, and it failed its check on changes. For about 35 chalcogenide glasses and films at room temperature, it gave a median of about 0.75 of the measured value, and 0.6 to 1.15 for eight in ten. Most bulk selenides read about 0.7, as did Ge₂Sb₂Te₅, the best-measured film, while one laboratory's films and two Te-rich glasses mostly read high. It followed the changes among bulk Ge–Ga–Se glasses, but among like tellurides it did worse than assuming none. Other temperatures are unchecked, and many such glasses soften or crystallise below 600 K.", "at_300_k_w_per_m_k": 0.158, "along_x_y_and_z_at_300_k_w_per_m_k": [0.153, 0.162, 0.16], "by_temperature_w_per_m_k": {"100 K": 0.14, "150 K": 0.15, "200 K": 0.155, "250 K": 0.157, "300 K": 0.158, "400 K": 0.159, "500 K": 0.16, "600 K": 0.16}}, "dielectric_response": {"method": "Perturbation theory in r²SCAN+rVV10 by our DFT code, on one shifted k-point, with the ions' part from the harmonic modes at Γ. One soft mode can dominate that part in a cell.", "known_error": "These weren't checked against measurements, and defect levels in a quenched cell's gap can inflate them. In 99 chalcogenide cells the electronic constant was a median 6% above that of a method in VASP, and the static one 9%. In this cell, the program warned that the k-points may be too few for this response.", "electronic_dielectric_constant": 10.4, "static_dielectric_constant": 19.8, "mean_born_charges_e": {"Ge": 2.38, "S": -2.05, "Se": -1.75, "Te": -0.98}}, "run_times": ["r²SCAN+rVV10 relaxation, perturbation theory with a field and Allen–Feldman sums in our DFT code (100 atoms): 869 s on 16 vCPUs (AMD EPYC)."]}